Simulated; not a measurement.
{"formula": "K3NaTh2O6", "space_group": "C2/c", "property": "point defect", "of": {"defect": "O vacancy", "site": ["O", "8f", 0.151, 0.2671, 0.6521]}, "method": {"name": "DD-RSH-CAM supercell at one k-point, with the atoms held where r²SCAN left them after a search in PBEsol, and corrected for its size", "program": "VASP 6.6.1, with our DFT code for the band gap and the permittivities, and pydefect 0.10.1 for the correction", "known_error": "Seven anion vacancies' levels were 0.2 eV from measured ones on average."}, "notes": ["The remaining notes are on the crystal's structure and ground state.", "The gap in r²SCAN is typically 20 to 30% too narrow, by our tests.", "With spin–orbit coupling a gap in r²SCAN is usually too narrow, so it needn't be nearer the real one than the gap without."], "caution": "Some of these results are doubtful; see the notes after them.", "structure": {"cell": {"a": 6.292, "b": 10.904, "c": 12.613, "beta": 99.54}, "sites": [["K", "4c", 0.25, 0.25, 0], ["K", "8f", 0.2326, 0.0776, 0.4998], ["Na", "4e", 0, 0.9164, 0.25], ["Th", "4e", 0, 0.2506, 0.25], ["Th", "4e", 0, 0.5833, 0.25], ["O", "8f", 0.0991, 0.4166, 0.1517], ["O", "8f", 0.151, 0.2671, 0.6521], ["O", "8f", 0.1503, 0.0995, 0.1527]], "relaxed_in": "r²SCAN", "starting_structure": "a measured one from the Crystallography Open Database"}, "values": {"host_band_gap_eV": 7.06, "stable_charges": [2, 1, 0], "further_charges_may_be_stable": true, "transition_levels": [{"charges": "+2/+1", "above_valence_band_eV": 3.67, "below_conduction_band_eV": 3.39}, {"charges": "+1/0", "above_valence_band_eV": 5.28, "below_conduction_band_eV": 1.78}]}, "ground_state": {"method": "r²SCAN", "program": "our DFT code", "energy_above_hull_meV_per_atom": 3, "magnetic_order": "none"}, "notes_on_the_results": {"notes": ["Charges from +2 to 0 were calculated, in a supercell of 72 atoms whose images lie 10.9 Å apart. There, at one mean-value k-point, away from Γ, VASP relaxed eight defect structures with PBEsol, and then, with r²SCAN, the best at each charge that the defect held. A relaxation stops, often at its first step in the second functional, once it is predicted to gain under 4 meV more in the first or 8 meV in the second, and that gain is counted. One that runs out of steps may have up to 50 meV left. The size correction (after Kumagai and Oba) uses a static permittivity of 8.9 to 14.8 by axis. Of three sites it is on the one that is lowest at a charge of +2, by 0.02 and 0.21 eV in PBEsol. Its other charges were started only there, and on another site its levels may differ.", "VASP then ran DD-RSH-CAM on three of the defect's structures and on the perfect cell, with the atoms held. Those are the states that were stable in r²SCAN or might become so, and the hybrid hasn't tested any other charge. The valence-band top is the perfect cell's highest level, moved by r²SCAN's step from its k-point to the true top, and the gap of 7.1 eV is DD-RSH-CAM's by our DFT code. These values leave out spin–orbit coupling, which narrows the ground state's gap by 0.22 eV. DD-RSH-CAM's share of exact exchange falls from 100% at short range to 31% at long range, which is the inverse of the crystal's electronic permittivity, and is half way between at 0.4 Å. Where a band edge is made of f levels, DD-RSH-CAM's gap can be far too wide. In our tests of CeO₂ and ThO₂, whose f shells are empty, it is 5.0 and 7.3 eV, where HSE06 gives 3.6 and 6.1.", "As the Fermi level rises through the gap, the defect's charge goes from +2 to +1, then 0. (+2/+1) lies 3.67 eV above the valence-band top and 3.39 eV below the conduction-band bottom. (+1/0) lies 5.28 eV above the valence-band top and 1.78 eV below the conduction-band bottom. No negative state was found to be stable in the gap.", "Counting from the valence-band top, the study from r²SCAN's energies, in HSE06's gap of 5.3 eV, has (+2/+1) at 2.41 eV; (+1/0) at 4.08 eV. That puts (+2/+1) 2.85 eV and (+1/0) 1.19 eV below HSE06's conduction-band bottom.", "At a charge of +2, its 2 nearest Th (at first 2.34 Å away) move about 0.2 Å outwards, its nearest Na (at first 2.61 Å away) moves about 0.25 Å outwards, and its nearest K (at first 2.75 Å away) moves about 0.15 Å outwards. At a charge of +1, with one unpaired electron and 77% of the atoms' spin on two Th and three K, its 2 nearest Th (at first 2.34 Å away) move about 0.1 Å outwards, its nearest Na (at first 2.61 Å away) moves about 0.15 Å outwards, and its nearest K (at first 2.75 Å away) moves about 0.05 Å outwards. At a charge of 0, its 2 nearest Th (at first 2.34 Å away) move about 0.1 Å outwards, its nearest Na (at first 2.61 Å away) moves about 0.05 Å outwards, and its nearest K (at first 2.75 Å away) moves about 0.05 Å outwards.", "At a charge of +2, DD-RSH-CAM leaves a force of 0.8 eV/Å, net of any in the perfect cell, on an atom, so that state might gain up to some tenths of an eV by relaxing.", "No run was made at a negative charge, since the search stops where PBEsol shows no level of the defect's own for more electrons, so such a state isn't ruled out."]}, "run_times": {"this_property": ["Our DFT code, r²SCAN DFPT permittivity and Born charges with their ground state (24 atoms, 30 k-points, further k-points of its own for the field's response): 28 s on 16 vCPUs (AMD EPYC).", "Our DFT code, RPA@r²SCAN dielectric matrix at one q-point with its ground state (24 atoms, 3 k-points, 1,780 empty bands, 150 eV screening cutoff): 1.7 min on 16 vCPUs (Intel Xeon).", "Our DFT code, DD-RSH-CAM single point (24 atoms, 12 k-points): 1.7 min on 16 vCPUs (Intel Xeon).", "Our DFT code, DD-RSH-CAM's screened stand-in single point with band energies (24 atoms, 12 k-points, bands at 1 k-point): 2.5 min on 16 vCPUs (Intel Xeon).", "Our DFT code, r²SCAN single point (24 atoms, 30 k-points): 11 s on 4 vCPUs (AMD EPYC).", "Our DFT code, HSE06 single point with band energies (24 atoms, 12 k-points, bands at 1 k-point): 1.8 min on 16 vCPUs (Intel Xeon).", "Our DFT code, r²SCAN single point with band energies (24 atoms, 50 k-points, bands at 4 k-points): 15 s on 16 vCPUs (Intel Xeon).", "Our DFT code, r²SCAN DFPT Γ-point phonons, permittivity and Born charges with their ground state (24 atoms, 30 k-points, further k-points of its own for the field's response): 64 s on 16 vCPUs (AMD EPYC).", "pydefect, finite-size charge corrections, 10 runs: 2 to 7 s each on 4 vCPUs, summing to 33 s.", "Its runs, timed or not, include those on the perfect crystal, and the semilocal search for the defect's structures."]}}